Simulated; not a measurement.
{"formula": "LiCuPaS3", "space_group": "P2_1/m", "property": "relaxed structure and formation energy", "method": {"name": "r²SCAN", "program": "dft", "known_error": "On compounds of Pa to Cm in our tests, with or without rVV10, it missed over 50 measured formation enthalpies by 0.07 to 0.08 eV per atom and 147 volumes by 2.2% on average. Its competing phases and elements may have used any of our builds. Put on one zero, their energies agreed within 0.13 meV per atom in nine of ten, but about one magnetic run in fifty ended in another state."}, "notes": ["A learned potential took the relaxation's first steps, and DFT finished it. No distortion of lower symmetry was looked for, except any that an order of spins or orbitals brings, so the crystal may be unstable against one.", "The values with spin–orbit coupling rest on a further run, with no atom moved and the spins started along c. All the others leave it out. With Pa to Cm we haven't tested the coupling's effect on the formation energy against measurement, and it can differ much between functionals and between programs.", "The hull is built from a list of measured and predicted phases of these elements, in the same method. Most of those were relaxed by a learned potential and then loosely by DFT, which in a few left the potential's cell as it was.", "In our tests the cohesive energies of 22 transition metals missed by 0.4 eV per atom on average, and a compound carries its elements' errors in proportion.", "In our tests the cohesive energies of Th to Cm missed by up to 1 eV per atom.", "A label such as S1 counts that element's sites, in the structure's order.", "The formation energy is relative to bcc Li, fcc Cu, tetragonal Pa and orthorhombic S₈.", "Our list of phases has no other structure of this formula, so none was compared.", "Few compounds of Pa have been made, so a missing competing phase is likelier than usual.", "A partly filled 5f shell has several states in r²SCAN, and a calculation can end in one that is up to 0.1 eV per atom above the lowest, with another gap and another ranking of the magnetic orders.", "The moments on protactinium are the spins alone, without the orbital moment, which opposes the spin and is usually as large or larger. The real moments on protactinium, and their order, may be quite different, or they may vanish.", "Protactinium has no stable isotope, so this crystal is radioactive.", "Its gap is called direct or indirect in the zone of the magnetic cell, which is twice as large as the crystal's primitive cell and folds its bands. r²SCAN puts the filled 5f levels of protactinium too high and the empty ones too low, so the real gap may be much wider than r²SCAN's.", "Its two gaps alone don't show whether spin–orbit coupling has inverted the bands.", "r²SCAN can choose the wrong magnetic order, or give one to a crystal that really has none."], "structure": {"cell": {"a": 7.742, "b": 3.675, "c": 8.226, "beta": 103.5}, "sites": [["Li", "2e", 0.1443, 0.25, 0.1504], ["Cu", "2e", 0.5911, 0.25, 0.5902], ["Pa", "2e", 0.6874, 0.25, 0.2289], ["S", "2e", 0.0816, 0.25, 0.8369], ["S", "2e", 0.2685, 0.25, 0.4956], ["S", "2e", 0.5916, 0.25, 0.867]], "relaxed_in": "r²SCAN", "before_relaxation": {"source": "a calculated one from the Alexandria database", "space_group": "P2_1/m", "cell": {"a": 7.734, "b": 3.688, "c": 8.23, "beta": 103.15}, "sites": [["Li", "2e", 0.1454, 0.25, 0.1513], ["Cu", "2e", 0.5929, 0.25, 0.5909], ["Pa", "2e", 0.6849, 0.25, 0.2271], ["S", "2e", 0.0836, 0.25, 0.8373], ["S", "2e", 0.2671, 0.25, 0.4983], ["S", "2e", 0.5926, 0.25, 0.8684]]}}, "values": {"formation_energy_eV_per_atom": -1.409, "energy_above_hull_meV_per_atom": 46, "cohesive_energy_eV_per_atom": 4.86, "band_gap_eV": 0.22, "gap_is_direct": false, "least_direct_gap_eV": 0.34, "density_g_per_cm3": 5.8, "volume_Å3_per_atom": 18.97, "magnetic_order": "antiferromagnetic", "kind_of_order_is_decided_in_this_method": true, "net_moment_μB_per_formula_unit": 0.0, "formation_energy_with_spin_orbit_eV_per_atom": -1.41, "band_gap_with_spin_orbit_eV": 0.15, "dimensions_of_bonding": 3, "is_polar": false, "nearest_neighbours_Å": {"Cu–S": 2.28, "Li–S": 2.51, "Pa–S": 2.71}, "neighbours": {"Li": "6 S (1 at 2.51, 2 at 2.56 and 3 at 2.78 Å) [LiS₆ octahedron, uneven bonds, angles 83 to 94°]", "Cu": "4 S (1 at 2.28, 2 at 2.33 and 1 at 2.44 Å), 2 Cu at 2.57 Å, 2 Li at 3.18 Å and 1 Pa at 3.23 Å [CuS₄ tetrahedron, angles 95 to 115°]", "Pa": "7 S at 2.71 to 2.90 Å and 1 Cu at 3.23 Å", "S1": "3 Li (1 at 2.51 and 2 at 2.56 Å) and 2 Pa at 2.71 Å", "S2": "3 Cu (2 at 2.33 and 1 at 2.44 Å), 1 Li at 2.78 Å and 2 Pa at 2.88 Å", "S3": "1 Cu at 2.28 Å, 2 Li at 2.78 Å and 3 Pa (2 at 2.81 and 1 at 2.90 Å)"}, "shortest_distances_of_other_pairs_Å": {"Li–Li": 3.45, "Pa–Pa": 3.67, "Li–Pa": 3.74}, "lowest_mixture_of_other_formulas": [{"formula": "Li3PaS4", "space_group": "P2/c", "share_of_atoms": 0.444, "formation_energy_eV_per_atom": -1.694, "structure_is_from": "Alexandria"}, {"formula": "Cu3Pa6S14", "space_group": "P3", "share_of_atoms": 0.319, "formation_energy_eV_per_atom": -1.607, "structure_is_from": "Alexandria"}, {"formula": "CuPaS3", "space_group": "Cmcm", "share_of_atoms": 0.139, "formation_energy_eV_per_atom": -1.36, "structure_is_by_analogy": true}, {"formula": "Cu", "share_of_atoms": 0.097}], "energy_above_that_mixture_meV_per_atom": 46}, "notes_on_the_results": {"notes": ["Through its 6 S, Li shares edges with 4 Li, 2 Cu and 4 Pa, and corners with 1 Cu and 6 Pa. Through its 4 S, Cu shares edges with 2 Li, 2 Cu and 3 Pa, and corners with 1 Li, 2 Cu (Cu–S–Cu 104°) and 3 Pa. Through its 7 S, Pa shares faces with 2 Pa, edges with 4 Li, 3 Cu and 2 Pa, and corners with 6 Li and 3 Cu."]}, "run_times": {"relaxation_and_ground_state": ["The learned potential PET-MAD, first guess at the structure, which DFT may not use (12 atoms): 19 s on 4 vCPUs (Intel Xeon).", "r²SCAN single point, 7 runs (12 atoms): from 9 s (48 k-points, light settings) to 21 s (48 k-points, spin-polarised, light settings) on 4 vCPUs (Intel Xeon), summing to 1.9 min.", "r²SCAN single point, 11 runs (spin-polarised): from 5 s (24 atoms, 24 k-points, light settings) to 41 s (48 atoms, 18 k-points, light settings) on 16 vCPUs, summing to 2.6 min.", "r²SCAN relaxation (12 atoms, 80 k-points, spin-polarised, 7 steps): 26 s on 16 vCPUs (Intel Xeon).", "r²SCAN single point with band energies, 4 runs (24 atoms, spin-polarised): from 20 s (30 k-points, bands at 14 k-points) to 75 s (80 k-points, bands at 94 k-points) on 16 vCPUs (Intel Xeon), summing to 3.3 min.", "r²SCAN+SOC single point with band energies, 2 runs (24 atoms, 30 k-points): 25 s (bands at 14 k-points) and 60 s (with a search for the band edges over many further k-points) on 16 vCPUs (AMD EPYC).", "Together these used 2.2 vCPU-hours."]}}